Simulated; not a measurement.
{"formula": "PuAl2Si2", "space_group": "Imma", "property": "magnetic ground state among collinear orders", "method": {"name": "r²SCAN", "program": "dft", "known_error": "On compounds of Ce, Yb and the actinides in our tests, it told rightly whether a magnet has a net moment or is an antiferromagnet in 29 of 41, and gave moments to 30 of 43 that have no magnetic order."}, "notes": ["The moments are spins alone, and a site's is that within a sphere whose radius is about 0.4 of its atom's shortest bond.", "The values with spin–orbit coupling rest on a further run, with no atom moved and the spins started along c. All the others leave it out. A small change in an actinide's spin doesn't show that the coupling matters little.", "A partly filled 5f shell has several states in r²SCAN, and a calculation can end in one that is up to 0.1 eV per atom above the lowest, with another gap and another ranking of the magnetic orders. In our tests, r²SCAN's volumes for metals with moments on plutonium ran from 6% too small to 10% too large.", "The moments on plutonium are the spins alone, without the orbital moment, which opposes the spin and is usually as large or larger. The real moments on plutonium, and their order, may be quite different, and in many such metals they vanish. With five 5f electrons plutonium's real moment is about 1 μB at most, and with six it is zero, so a larger spin here doesn't mean a larger real moment.", "The fillings of the 5f orbitals in these states weren't compared, so some of the difference between them may not be a coupling of the spins.", "DFT can miss strong correlation in the 5f bands of plutonium, so the real states at the Fermi level may be quite different.", "r²SCAN can give a metal moments that are too large, or that the real one lacks, and can choose the wrong order."], "caution": "Some of these results are doubtful; see the notes after them.", "values": {"magnetic_order": "antiferromagnetic", "kind_of_order_is_decided_in_this_method": true, "net_moment_μB_per_formula_unit": 0.0, "site_moments_μB": {"Pu": [4.91, -4.91]}, "with_spin_orbit": {"sizes_of_spin_moments_μB": {"Pu": 4.64}}, "without_it_on_the_same_k_points": {"sizes_of_spin_moments_μB": {"Pu": 4.91}}, "list_of_orders": [{"order": "the ground state's order (spins opposed in all of the Pu–Pu pairs at 3.92 Å and all at 4.56 Å)", "energy_meV_per_magnetic_atom": -110}, {"order": "spins opposed in half of the Pu–Pu pairs at 3.92 Å and half at 4.56 Å", "energy_meV_per_magnetic_atom": -83}, {"order": "spins opposed in none of the Pu–Pu pairs at 3.92 Å and all at 4.56 Å", "energy_meV_per_magnetic_atom": -82}, {"order": "spins opposed in all of the Pu–Pu pairs at 3.92 Å and half at 4.56 Å", "energy_meV_per_magnetic_atom": -37}, {"order": "parallel spins", "energy_meV_per_magnetic_atom": 0}]}, "structure": {"cell": {"a": 4.198, "b": 6.036, "c": 13.36}, "sites": [["Pu", "4e", 0, 0.25, 0.3734], ["Al", "4a", 0, 0, 0], ["Al", "4e", 0, 0.25, 0.6012], ["Si", "8h", 0, 0.0494, 0.8026]], "relaxed_in": "r²SCAN", "starting_structure": "a guess, made by putting other elements into another crystal's structure, and relaxing or resizing it with learned potentials"}, "ground_state": {"method": "r²SCAN", "program": "dft", "energy_above_hull_meV_per_atom": 0}, "notes_on_the_results": {"notes": ["By their coarse meshes of k-points, the list's energies can be several meV off.", "Spins are opposed in all of the Pu–Pu pairs at 3.91 Å and in none at 4.20 Å. The spins form alternating (001) layers, 3.4 Å apart.", "This is the lowest state found from nine collinear starts. The list's distances and energies, per Pu, are from rougher runs with fewer k-points, on the structure relaxed from parallel spins. With the two compared states relaxed and with the full k-points, this state lies 118 meV per Pu below parallel spins. The list leaves out further states, from −34 up.", "Spin–orbit coupling takes the ground state's density of states at the Fermi level from 0.37 to 0.55 per eV per atom. So large a change may come from a sharp peak, and is then unreliable."]}}